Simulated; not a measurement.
{"formula": "SnF2", "space_group": "P2_12_12_1", "property": "refractive index and optical absorption", "method": {"name": "r²SCAN by independent particles, moved to HSE06's gap, without excitons, local fields, phonons or spin–orbit coupling", "program": "dft", "known_error": "In our tests on 54 crystals with direct gaps over 1.2 eV, it missed the refractive index measured below the gap by 3% on average, while Abbe numbers were about a quarter too high, and absorption near the edge was often only half the measured."}, "notes": ["The onsets rest on HSE06's gap, which is too narrow in such halides, and leave out excitons, which lower a real edge and so take back part of that error. In our tests on five, that gap lay from 1.5 eV under the measured edge of absorption to 0.3 above it.", "Coordinates of k are in the reciprocal axes of the conventional cell.", "The remaining notes are on the crystal's structure and ground state.", "The gap of a halide in r²SCAN is typically 25 to 35% too narrow, by our tests."], "caution": "Some of these results are doubtful; see the notes after them.", "values": {"refractive_index_at_long_wavelengths": 1.81, "electronic_permittivity": 3.26, "refractive_index_at_589_nm": 1.86, "refractive_index_at_589_nm_by_polarisation": {"along a": 1.84, "along b": 1.86, "along c": 1.88}, "birefringence_at_long_wavelengths": 0.036, "birefringence_at_589_nm": 0.044, "abbe_number": 21, "onset_of_direct_absorption_at_1_per_μm_eV": 4.91, "onset_above_band_gap_eV": 0.7, "onset_of_direct_absorption_at_10_per_μm_eV": 4.94, "direct_absorption_at_589_nm_per_μm": 0, "efficiency_of_an_ideal_solar_cell_0.5_μm_thick_by_direct_absorption_percent": 0.0}, "structure": {"cell": {"a": 4.939, "b": 5.167, "c": 8.584}, "sites": [["Sn", "4a", 0.2445, -0.0006, 0.3773], ["F", "4a", 0.0441, 0.6249, 0.4698], ["F", "4a", 0.1036, 0.2633, 0.7159]], "relaxed_in": "r²SCAN", "starting_structure": "a calculated one from the Materials Project"}, "ground_state": {"method": "r²SCAN", "program": "dft", "energy_above_hull_meV_per_atom": 0, "magnetic_order": "none"}, "notes_on_the_results": {"notes": ["Every transition is moved up by 0.65 eV, which makes the least direct gap 4.91 eV, as in HSE06. The band gap in HSE06 is 4.21 eV, and without phonons nothing is absorbed between the two.", "The transition across r²SCAN's least direct gap, at a point near k = (0.24, 0.25, 0), is weak: its Kane energy 2|p|²/m is 0.63 eV, as a mean over polarisations (0.69 along a, 1.1 along b and 0.12 along c). The first transition at that point whose mean Kane energy is 1 eV or more lies 0.50 eV higher. But absorption is strong just above that gap, so the transition across the least direct gap doesn't describe the edge.", "The polarisations' onsets lie close together: their spread, from where one reaches 1 per μm to where all do, is 0.01 eV.", "Up to 12 eV, the mean ε₂, smoothed, has peaks of 7.5 at 5.5 eV and 3.0 at 8.5 eV.", "Spin–orbit coupling, which is left out, narrows the least direct gap by 0.07 eV, and may move the onsets by as much."]}, "run_times": {"this_property": ["HSE06 single point with band energies (12 atoms, 24 k-points, bands at 5 k-points): 57 s on 16 vCPUs (AMD EPYC).", "r²SCAN single point with independent-particle optics, 2 runs (12 atoms, 72 k-points): 14 s (1 k-point for the optics, 24 empty bands) and 83 s (44 empty bands) on 4 vCPUs (AMD EPYC).", "Together these used 22 vCPU-minutes."]}}